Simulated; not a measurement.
{"material": "amorphous Hf₈₂Sc₁₈ oxide", "nominal_atomic_percent": {"Hf": 28.18, "O": 65.64, "Sc": 6.19}, "how_its_cells_were_made": "The learned potential PET-MAD-S 1.6 cooled 6 melts of about 99 atoms (starting temperature 4200 to 4500 K) at 93 to 300 K/ps, with its pressure corrected to DFT's, to 45% of their starting temperature, and then to 300 K in a few ps. VASP, in r²SCAN+rVV10 without spin, then relaxed each glass's atoms and volume at 0 K. Springs kept the hot anions from pairing. So fast a quench leaves more disorder than a real glass has, and the composition may really crystallise or unmix.", "cell": "Number 6 of 6. One cell's values scatter about the glass's.", "atoms_in_the_cell": {"Hf": 28, "O": 65, "Sc": 6}, "structure": {"method": "A learned potential's quench, last relaxed in r²SCAN+rVV10 by our DFT code.", "cubic_cell_side_angstrom": 10.767, "positions_angstrom": {"Hf": [[8.36, 6.19, 2.36], [6.46, 0.74, 5.52], [4.7, 5.38, 10.33], [10.43, 2.81, 2.44], [7.33, 2.83, 10.46], [0.82, 5.85, 3.65], [1.23, 3.55, 5.7], [4.31, 3.45, 5.01], [6.28, 3.73, 2.68], [10.07, 4.63, 0.07], [6.51, 5.92, 5.38], [1.56, 9.4, 9.88], [2.88, 3.34, 1.52], [4.81, 0.73, 2.26], [1.71, 3.07, 9.08], [10.51, 8.93, 1.86], [3.06, 0.79, 6.76], [5.01, 8.86, 7.29], [4.11, 0.47, 9.76], [10.03, 1.5, 7.07], [6.66, 8.74, 2.96], [8.89, 4.48, 7.87], [7.47, 10.55, 9.0], [2.1, 6.47, 7.37], [3.15, 8.86, 4.54], [8.02, 6.95, 9.75], [1.45, 0.61, 3.93], [10.33, 1.13, 10.47]], "O": [[8.33, 4.66, 9.81], [3.57, 2.06, 8.53], [5.98, 1.26, 9.46], [10.66, 4.0, 4.18], [1.3, 1.8, 7.28], [9.22, 2.82, 0.63], [3.4, 6.23, 8.97], [4.36, 2.62, 3.05], [5.11, 4.46, 6.57], [2.71, 2.11, 5.21], [3.9, 6.92, 0.77], [5.46, 9.54, 9.22], [8.3, 1.41, 5.93], [8.56, 9.48, 2.37], [3.75, 1.52, 0.73], [6.75, 10.21, 7.09], [3.01, 4.09, 10.36], [5.74, 3.85, 9.73], [10.34, 2.75, 8.95], [3.36, 9.57, 10.76], [7.47, 7.29, 4.07], [6.47, 2.01, 1.51], [10.54, 9.86, 10.74], [9.34, 6.61, 0.47], [6.07, 7.37, 6.62], [5.19, 5.16, 3.98], [3.4, 10.64, 3.35], [8.2, 0.8, 10.68], [6.01, 6.8, 9.75], [10.28, 0.79, 1.84], [9.45, 0.24, 8.47], [10.02, 3.49, 6.53], [4.93, 1.75, 6.4], [2.03, 5.26, 1.95], [7.74, 4.7, 6.29], [0.87, 3.01, 0.48], [4.64, 4.57, 1.54], [8.89, 6.45, 8.09], [7.64, 2.79, 8.28], [7.95, 8.87, 9.81], [1.22, 8.01, 0.67], [4.6, 10.05, 5.73], [3.31, 7.78, 6.39], [2.63, 4.52, 4.48], [3.22, 10.11, 8.18], [2.32, 7.23, 3.71], [6.38, 2.72, 4.58], [7.34, 4.63, 1.26], [0.96, 9.6, 3.2], [0.05, 1.52, 5.04], [1.63, 2.28, 2.79], [1.36, 7.79, 8.7], [5.76, 9.94, 1.35], [1.98, 10.28, 5.59], [1.51, 0.8, 9.78], [6.86, 7.41, 1.48], [10.16, 7.19, 3.0], [2.05, 4.29, 7.45], [0.72, 5.15, 9.56], [0.88, 5.9, 5.76], [8.62, 2.31, 3.17], [10.12, 4.84, 2.06], [6.49, 0.04, 3.63], [4.77, 8.08, 3.51], [7.76, 4.83, 3.77]], "Sc": [[5.56, 2.99, 7.95], [8.55, 3.28, 4.92], [1.99, 6.41, 10.59], [8.16, 0.68, 2.03], [3.84, 6.26, 2.74], [5.19, 8.41, 0.14]]}}, "density": {"method": "The volume that VASP's r²SCAN+rVV10 gave after the learned potential's quench.", "known_error": "It was 4% from the measured density (root mean square) in 45 oxide glasses and dense films.", "g_per_cm3": 8.39}, "thermal_conductivity": {"method": "Calculated by the harmonic theory of Allen and Feldman, in r²SCAN+rVV10 without spin, by our plane-wave PAW DFT code. That relaxed the cell's atoms again at its volume, to 0.003 eV/Å, and found its force constants by perturbation theory, at 500 eV and Γ. They were interpolated to 4×4×4 wavevectors, with the long-ranged forces of the Born charges. A mode's diffusivity sums its couplings to the others by the heat flux, and we gave that sum's delta function a Gaussian's standard deviation of 1.2 meV, which is four spacings of the lower half of the modes. The modes have Bose–Einstein statistics, and the structure is frozen at every temperature. Anharmonicity, the long free paths of sound waves, any electrons' heat and a film's interfaces are left out.", "known_error": "It usually reads low, and it failed its check on films. For about 55 bulk oxide glasses at room temperature, it gave a median 0.8 of the measured value, and 0.65 to 1.1 for eight in ten. About a quarter of those were measured as diffusivities, which we multiplied by our own heat capacities. For 19 oxide and nitride films the median was 0.8 too, but that range was 0.5 to 1.6, and it predicted the changes between one laboratory's films no better than assuming none. In–Zn and In–Ga–Zn oxides read 0.45 to 0.75, and no oxide of Hf or Zr could be checked. Other temperatures are nearly unchecked, and the cold values can be much lower still, as Si₃N₄'s was at 100 K.", "at_300_k_w_per_m_k": 0.805, "along_x_y_and_z_at_300_k_w_per_m_k": [0.778, 0.816, 0.822], "by_temperature_w_per_m_k": {"100 K": 0.381, "150 K": 0.536, "200 K": 0.655, "250 K": 0.743, "300 K": 0.805, "400 K": 0.883, "500 K": 0.926, "600 K": 0.952}}, "dielectric_response": {"method": "Perturbation theory in r²SCAN+rVV10 by our DFT code, on a shifted 2×2×2 mesh, with the ions' part from the harmonic modes at Γ. One soft mode can dominate that part in a cell.", "known_error": "These weren't themselves checked against measurements. In 356 oxide cells both constants were a median 2% above those of a method in VASP, whose static constant erred by about 25% against measured oxides. That one was 1.6 to 1.8 times too high for five of nine films with much La or Zr, and only 0.4 to 0.6 of the four highest measured constants, those of Nb₂O₅, SrTa₂O₆, LaLuO₃ and a bismuth borate.", "electronic_dielectric_constant": 4.29, "static_dielectric_constant": 19.7, "mean_born_charges_e": {"Hf": 4.94, "O": -2.48, "Sc": 3.77}}, "notes_on_the_results": {"remarks": ["2 of the 6 melts showed Bragg peaks at first, and ended amorphous only when cooled again, faster."]}, "run_times": ["r²SCAN+rVV10 relaxation, perturbation theory with a field and Allen–Feldman sums in our DFT code (99 atoms): 859 s on 16 vCPUs (AMD EPYC)."]}